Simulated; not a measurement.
{"formula": "Mg3Sb2", "space_group": "P-3m1", "property": "relaxed structure and ground state", "method": {"name": "r²SCAN+rVV10", "program": "dft", "spin_orbit_shift_from": {"band gap": "r²SCAN+rVV10+SOC", "formation energy": "r²SCAN+rVV10+SOC"}, "in_general": "The crystal is relaxed with density functional theory in a plane-wave PAW code, using r²SCAN+rVV10, with spin. That is r²SCAN, a meta-GGA functional, with the nonlocal rVV10 term for dispersion forces. DFT starts from a learned potential's guess (PET-MAD or PET-OMat) where that lies near the starting structure, and from the starting structure too where the guess goes far. A few collinear magnetic orders are tried wherever a moment survives, and the relaxation keeps the starting symmetry unless such an order lowers it. All this is at 0 K, for perfectly ordered crystals, without zero-point energy, spin–orbit coupling or a Hubbard U."}, "values": {"volume_Å3_per_atom": 25.92, "density_g_per_cm3": 4.05, "formation_energy_eV_per_atom": -0.486, "cohesive_energy_eV_per_atom": 2.69, "band_gap_eV": 0.56, "least_direct_gap_eV": 1.76, "formation_energy_with_spin_orbit_eV_per_atom": -0.485, "band_gap_with_spin_orbit_eV": 0.44, "magnetic_order": "none"}, "structure": {"cell": {"a": 4.554, "c": 7.216}, "sites": [["Mg", "1a", 0, 0, 0], ["Mg", "2d", "1/3", "2/3", 0.3666], ["Sb", "2d", "1/3", "2/3", 0.7721]], "relaxed_in": "r²SCAN+rVV10", "starting_structure": "a measured one from the Crystallography Open Database", "before_relaxation": {"space_group": "P-3m1", "cell": {"a": 4.573, "c": 7.229}, "sites": [["Mg", "1a", 0, 0, 0], ["Mg", "2d", "1/3", "2/3", 0.37], ["Sb", "2d", "1/3", "2/3", 0.765]]}}, "measured": ["Measured at an unlisted temperature: a = 4.573 Å and c = 7.229 Å (Zeitschrift für Physikalische Chemie, Abteilung B: Chemie der Elementarprozesse, Aufbau der Materie 21, 138, 1933; COD 1539534). Cells that old were often given in kX units, and so may be 0.2% too short. The relaxed volume is 1.0% smaller. In the measured cell, the relaxed fractional coordinates put every atom within 0.06 Å of its measured place."], "notes_on_the_results": {"notes": ["Relaxed Mg₃Sb₂: space group P-3m1, 5 atoms in the primitive cell, 25.92 Å³ per atom, 4.05 g/cm³", "Neighbours: Mg1 has 6 Sb at 3.10 Å [octahedron, angles 86 to 94°]. Mg2 has 4 Sb (3 at 2.81 and 1 at 2.93 Å) and 3 Mg at 3.26 Å. Sb has 7 Mg (3 at 2.81, 1 at 2.93 and 3 at 3.10 Å).", "Formation energy: −0.486 eV per atom, from hcp Mg (space group P6_3/mmc) and rhombohedral Sb (space group R-3m).", "Magnetism: no moments survive from a start with parallel spins.", "Band gap (r²SCAN+rVV10): 0.56 eV, indirect, from Γ to K. The least direct gap is 1.76 eV, at M.", "Band gap in r²SCAN+rVV10, with spin–orbit coupling: 0.44 eV, against 0.56 eV without it. With it the least direct gap is 1.68 eV.", "In r²SCAN+rVV10 the coupling raises the formation energy by 0.001 eV per atom, to −0.485."]}, "run_times": {"this_calculation": ["r²SCAN+rVV10 single point, 3 runs (5 atoms): from 4 s (320 k-points) to 5 s (100 k-points, spin-polarised) on 4 vCPUs (AMD EPYC), summing to 13 s.", "r²SCAN+rVV10 relaxation (5 atoms, 196 k-points, 5 steps): 6 s on 4 vCPUs (AMD EPYC).", "r²SCAN+rVV10 single point with band energies, 3 runs (5 atoms, 240 k-points): from 4 s (bands at 12 k-points) to 7 s (bands at 118 k-points) on 4 vCPUs (AMD EPYC), summing to 16 s.", "r²SCAN+rVV10+SOC single point with band energies (5 atoms, 144 k-points, bands at 10 k-points): 7 s on 4 vCPUs (AMD EPYC).", "r²SCAN+rVV10+SOC single point with band energies (5 atoms, 144 k-points, with a search for the band edges over many further k-points): 4 s on 16 vCPUs (AMD EPYC).", "Together these used 3.9 vCPU-minutes."]}}